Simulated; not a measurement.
{"formula": "ScZrCr4", "space_group": "I-4m2", "property": "relaxed structure and formation energy", "method": {"name": "r²SCAN", "program": "dft", "known_error": "On magnetic metals in our tests, it missed measured formation enthalpies by 0.08 eV per atom and volumes by 2% on average. Its competing phases and elements may have used any of our builds. Put on one zero, their energies agreed within 0.13 meV per atom in nine of ten, but about one magnetic run in fifty ended in another state."}, "notes": ["A learned potential took the relaxation's first steps, and DFT finished it. No distortion of lower symmetry was looked for, except any that an order of spins or orbitals brings, so the crystal may be unstable against one.", "The hull is built from a list of measured and predicted phases of these elements, in the same method. Most of those were relaxed by a learned potential and then loosely by DFT, which in a few left the potential's cell as it was.", "In our tests the cohesive energies of 22 transition metals missed by 0.4 eV per atom on average, and a compound carries its elements' errors in proportion.", "The states at the Fermi level are averaged over about 0.1 eV.", "Our list of phases has no other structure of this formula, so none was compared.", "r²SCAN puts the magnetic metals Cr, Fe and Co too low in energy beside many of their compounds, so one that has been made can seem unstable, most of all where that element is among its competing phases. In our tests, the formation energies of CoSb, Co₂P, Zr₂Co, HfCo₂, FeGe, FeSi and Cr₃Si lay about 0.1 to 0.2 eV per atom above measured ones, but those of Pt's alloys with Cr or Fe (CrPt₃, FePt, FePt₃ and Fe₃Pt) lay about as far below.", "r²SCAN can give a metal moments that are too large, or that the real one lacks, and can choose the wrong order.", "r²SCAN's large moments on Cr made several metals' volumes over 5% too large in our tests."], "structure": {"cell": {"a": 5.457, "c": 6.925}, "sites": [["Sc", "2a", 0, 0, 0], ["Zr", "2c", 0, 0.5, 0.25], ["Cr", "8i", 0.2497, 0, 0.3756]], "relaxed_in": "r²SCAN", "before_relaxation": {"source": "a calculated one from the Alexandria database", "space_group": "F-43m", "cell": {"a": 7.111}, "sites": [["Sc", "4a", 0, 0, 0], ["Zr", "4c", 0.25, 0.25, 0.25], ["Cr", "16e", 0.6253, 0.6253, 0.6253]]}}, "values": {"formation_energy_eV_per_atom": 0.154, "energy_above_hull_meV_per_atom": 157, "cohesive_energy_eV_per_atom": 3.79, "band_gap_eV": 0.0, "states_at_fermi_level_per_eV_per_atom": 1.08, "unenhanced_sommerfeld_coefficient_mJ_per_K2_per_mol_of_atoms": 2.55, "density_g_per_cm3": 5.54, "volume_Å3_per_atom": 17.18, "magnetic_order": "antiferromagnetic", "kind_of_order_is_decided_in_this_method": true, "net_moment_μB_per_formula_unit": 0.0, "dimensions_of_bonding": 3, "is_polar": false, "nearest_neighbours_Å": {"Cr–Cr": 2.59, "Zr–Cr": 2.93, "Sc–Cr": 2.94}, "neighbours": {"Sc": "12 Cr (4 at 2.94 and 8 at 3.17 Å) and 4 Zr at 3.23 Å", "Zr": "12 Cr (4 at 2.93 and 8 at 3.17 Å) and 4 Sc at 3.23 Å", "Cr": "6 Cr at 2.59 to 2.73 Å, 3 Zr (1 at 2.93 and 2 at 3.17 Å) and 3 Sc (1 at 2.94 and 2 at 3.17 Å) [icosahedron]"}, "lowest_mixture_of_other_formulas": [{"formula": "Cr", "share_of_atoms": 0.667}, {"formula": "ScZr8", "space_group": "P6/mmm", "share_of_atoms": 0.188, "formation_energy_eV_per_atom": -0.02, "structure_is_by_analogy": true}, {"formula": "Sc", "share_of_atoms": 0.146}], "energy_above_that_mixture_meV_per_atom": 157}, "notes_on_the_results": {"notes": ["The crystal's relaxation began in space group F-43m with 6 atoms in the primitive cell, and didn't keep that symmetry.", "The formation energy is relative to hcp Sc (ferromagnetic in r²SCAN, unlike the real metal; the moments lower that metal by about 40 meV per Sc atom), ω-Zr (lower in r²SCAN than its usual form) and antiferromagnetic bcc Cr."]}, "run_times": {"relaxation_and_ground_state": ["The learned potential PET-OMat, first guess at the structure, which DFT may not use (6 atoms): 13 s on 4 vCPUs (AMD EPYC).", "r²SCAN single point, 19 runs: from 7 s (6 atoms, 8×8×8 k-mesh, light settings) to 68 s (12 atoms, 256 k-points, spin-polarised, light settings) on 4 vCPUs (AMD EPYC), summing to 8.4 min.", "r²SCAN single point, 7 runs (spin-polarised): from 11 s (12 atoms, 216 k-points, light settings) to 36 s (12 atoms, 500 k-points) on 16 vCPUs (AMD EPYC), summing to 2.4 min.", "r²SCAN relaxation, 3 runs (6 atoms): from 10 s (432 k-points, 5 steps) to 28 s (7×7×7 k-mesh, spin-polarised, 8 steps) on 4 vCPUs (AMD EPYC), summing to 60 s.", "r²SCAN relaxation, 7 runs (spin-polarised): from 10 s (6 atoms, 7×7×7 k-mesh, 2 steps) to 58 s (12 atoms, 245 k-points, 7 steps) on 16 vCPUs, summing to 3.3 min.", "r²SCAN single point, 3 runs (6 atoms, spin-polarised, light settings): from 20 s (432 k-points) to 25 s (8×8×8 k-mesh) on 4 vCPUs (AMD EPYC), summing to 70 s.", "r²SCAN single point with band energies (6 atoms, 10×10×10 k-mesh, bands at 326 k-points, spin-polarised): 21 s on 16 vCPUs (AMD EPYC).", "Together these used 2.3 vCPU-hours."]}}